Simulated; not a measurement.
{"formula": "Rb5InPb8", "space_group": "R-3m", "property": "refractive index and optical absorption", "method": {"name": "r²SCAN by independent particles, moved to HSE06's gap, without excitons, local fields, phonons or spin–orbit coupling", "program": "dft", "known_error": "In our tests on 54 crystals with direct gaps over 1.2 eV, it missed the refractive index measured below the gap by 3% on average, while Abbe numbers were about a quarter too high, and absorption near the edge was often only half the measured."}, "notes": ["If p, d or f levels of Pb form a band edge, spin–orbit coupling mixes them, which can shrink the spread between polarisations.", "Coordinates of k are in the reciprocal axes of the conventional cell.", "The remaining notes are on the crystal's structure and ground state.", "Without spin–orbit coupling, the gap in r²SCAN of a compound of Pb, Bi or Po can be far wider than the real one, as it is in PbTe and Bi₂Te₃."], "caution": "Some of these results are doubtful; see the notes after them.", "structure": {"cell": {"a": 7.095, "c": 38.79}, "sites": [["Rb", "3a", 0, 0, 0], ["Rb", "6c", 0, 0, 0.181], ["Rb", "6c", 0, 0, 0.2798], ["In", "3b", 0, 0, 0.5], ["Pb", "6c", 0, 0, 0.3747], ["Pb", "18h", 0.157, 0.843, 0.5645]], "relaxed_in": "r²SCAN", "starting_structure": "a calculated one from the Materials Cloud three-dimensional crystals database, as copied in the data set Massive Atomic Diversity"}, "values": {"refractive_index_at_long_wavelengths": 5.37, "electronic_permittivity": 28.8, "refractive_index_at_589_nm": 2.74, "refractive_index_at_589_nm_by_polarisation": {"across c": 2.11, "along c": 3.86}, "birefringence_at_long_wavelengths": 1.438, "birefringence_at_589_nm": 1.748, "abbe_number": null, "onset_of_direct_absorption_at_1_per_μm_eV": 0.44, "onset_above_band_gap_eV": 0.06, "onset_of_direct_absorption_at_10_per_μm_eV": 0.63, "direct_absorption_at_589_nm_per_μm": 55, "efficiency_of_an_ideal_solar_cell_0.5_μm_thick_by_direct_absorption_percent": 8.5}, "ground_state": {"method": "r²SCAN", "program": "dft", "energy_above_hull_meV_per_atom": 0, "magnetic_order": "none"}, "notes_on_the_results": {"notes": ["Every transition is moved up by 0.08 eV, which makes the least direct gap 0.41 eV, as in HSE06. The band gap in HSE06 is 0.38 eV, and without phonons nothing is absorbed between the two.", "The transition across r²SCAN's least direct gap, at the zone-boundary point k = (0.5, 0, 0.5), is allowed: its Kane energy 2|p|²/m is 1.02 eV, as a mean over polarisations (1.5 across c and 0.00 along c).", "Some polarisation reaches 1 per μm at 0.43 eV, and at 0.63 eV all of them do, a spread of 0.20 eV. By axis, it is first reached at 0.43 eV across c and 0.63 eV along c.", "Up to 7 eV, the mean ε₂, smoothed, has peaks of 31 at 0.8 eV and 33 at 1.4 eV.", "Light of 589 nm lies above the direct gap, so the index there is the real part of a complex one, which we haven't tested and which can change fast with the wavelength. The mean index doesn't rise from 656 nm to 486, where it is 2.78 and 2.62, so it has no Abbe number.", "Sunlight (AM1.5G) offers 67.2 mA/cm² above the band gap of 0.38 eV, of which a film 500 nm thick on a mirror, with no reflection at its front, absorbs 66.7. With only the radiative loss of a perfect absorber with that gap, a film's efficiency would be 8.5%.", "Spin–orbit coupling, which is left out, widens the least direct gap by 0.09 eV, and may move the onsets by as much.", "The onsets share the error of HSE06's gap. In our tests on 27 semiconductors to which it gave under 1 eV, HSE06 missed the measured gap by 0.2 eV on average."]}, "run_times": {"this_property": ["HSE06 single point (14 atoms, 32 k-points): 19 s on 32 vCPUs (AMD EPYC).", "r²SCAN single point with independent-particle optics, 2 runs (14 atoms, 64 k-points): 21 s (1 k-point for the optics, 20 empty bands) and 8.2 min (94 empty bands) on 4 vCPUs (AMD EPYC).", "Together these used 44 vCPU-minutes."]}}